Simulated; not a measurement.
{"formula": "BaFe2CmO5", "space_group": "P4/mmm", "property": "altermagnetism and spin splitting", "method": {"name": "r²SCAN+U (U = 2.5 eV on Fe)", "program": "dft", "known_error": "Its classing of a given order agreed with a second analysis for all 137 antiferromagnets in our tests, so it is as sure as the calculated order and structure."}, "notes": ["These values belong to the calculated collinear order, which may well not be the real one, and another order would have others.", "The values leave out spin–orbit coupling.", "The remaining notes are on the crystal's structure and ground state.", "Nearly all the compounds of Cm from which the hull is built are copies of like elements' compounds, so a missing competing phase is likelier than usual.", "In our tests on oxides, the gap in r²SCAN with a U missed measured ones by 0.5 eV on average, and was about as often too wide as too narrow.", "r²SCAN+U can choose the wrong magnetic order, or give one to a crystal that really has none."], "caution": "The crystal's structure or ground state is in some doubt; see the notes after the results.", "values": {"is_altermagnet": false, "largest_spin_moment_within_a_sphere_μB": 6.51}, "structure": {"cell": {"a": 3.969, "c": 7.553}, "sites": [["Ba", "1a", 0, 0, 0], ["Fe", "2h", 0.5, 0.5, 0.2664], ["Cm", "1b", 0, 0, 0.5], ["O", "1c", 0.5, 0.5, 0], ["O", "4i", 0, 0.5, 0.303]], "relaxed_in": "r²SCAN+U (U = 2.5 eV on Fe)", "starting_structure": "a calculated one, made by putting other elements into a structure from the Materials Project or the Crystallography Open Database, with its cell estimated from like compounds, by learned potentials and a fit to DFT's volumes"}, "ground_state": {"method": "r²SCAN+U", "program": "dft", "energy_above_hull_meV_per_atom": 17, "magnetic_order": "antiferromagnetic"}, "notes_on_the_results": {"notes": ["In the calculated order, spins are opposed in half of the Cm–Fe pairs at 3.31 Å and in none of the Fe–Fe pairs at 3.53 Å. The real crystal's pattern can be another.", "It isn't an altermagnet, since a translation takes one spin's atoms to the other's, which makes the two spins' bands the same at every k-point. None of the orders that were searched is one.", "The remaining notes are on the crystal's structure and ground state.", "The crystal lies 17 meV per atom above another structure of this formula, one built by analogy with a form of BaNdFe₂O₅, in space group Pmma.", "The lowest calculated mixture of competing phases rests on the fitted energy of Fe, with which that metal's compounds are usually off by 0.1 eV for each of its atoms, and seldom by over 0.3. Alloys and other metal-rich compounds of Fe are left out in r²SCAN+U, and one of them might lower the mixture."]}}